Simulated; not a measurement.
{"material": "amorphous SiO₂/largely crystalline HfO₂ with an oxide layer of 75% Pm and 25% Ce", "family": "dipole layers between amorphous silica and largely crystalline hafnia", "design": {"dopant": "Ce", "codopant": "Pm", "share": 75}, "added_cations_1e14_per_cm2": {"Ce": 1.81, "Pm": 5.44}, "method": "Learned potentials made this structure. NEP89 quenched the two films, and PET-MAD relaxed them, and then, with every mass set to 25 u, melted the middle of the stack at 5000 K, held it at 3200 K for 4.5 ps, cooled it to 1400 K in 9 ps and then to 100 K, and relaxed it. r²SCAN in our DFT code at 500 eV (PAW, Γ point, dipole correction) then relaxed it for up to 12 steps, towards 0.12 eV/Å. Atoms tagged 0 stayed where the potentials put them, and those tagged 2 moved as one body. The undoped stacks' and crystalline oxides' values were calculated beforehand in our DFT code, with the same PAW files. A threshold shift is the vacuum step of a blank, which is the same stack with a layer of HfO₂, less this stack's. The learned potential is poor for open 4f shells, so it melted La in place of Pm, and only the DFT relaxation tells the two apart. There Pm is trivalent, with its 4f electrons held in the core, so their levels are left out of the gap.", "check_against_measurements": "This method missed its check: for six elements, differences between mean shifts were 0.32 V off, where 0.25 was allowed and predicting no change gives 0.44. That supports a large change's direction, and not its size. The other quantities are unchecked. No measured shift was compared for Ce. No measured shift was compared for Pm.", "limits": "There is no silicon channel, gate metal or fixed charge, and the layer was put at the interface by hand. The potentials have no explicit long-range electrostatics. PET-MAD's energies favour large dipoles more than r²SCAN's do, so it probably exaggerates differences between layers. The slab's free faces can set its gap. The melt's height is fixed by an assumed volume for each oxide, which the added thickness mostly repeats.", "note": "This is one small glass. Its step scatters from glass to glass by 0.6 to 1.2 V, depending on the layer, so only the mean of many is a prediction. A state's shares are as our DFT code divides it among the atoms, and another division would give other shares.", "caution": "Some of these results are doubtful; see the notes after them.", "zero_of_the_shifts": "The blank only adds HfO₂ to HfO₂, which should shift nothing, yet its vacuum step lies 0.26 ± 0.05 V from that of the stack with no layer, for an unknown cause. So the zero of these shifts is unsure by about that much, and those from the blank were mostly more negative than the measured ones.", "threshold_shift_of_all_cells_V": {"mean": -0.546, "standard_error": 0.064, "cells": 127, "mean_from_the_stack_with_no_layer": -0.279}, "r2SCAN": {"vacuum_step_hafnia_less_silica_eV": -1.259, "slab_gap_eV": 1.758, "highest_filled_state_shares": {"O": 0.94, "Si": 0.0, "Hf": 0.02, "Ce": 0.01, "Pm": 0.03}, "lowest_empty_state_shares": {"O": 0.04, "Si": 0.0, "Hf": 0.0, "Ce": 0.96, "Pm": 0.0}, "threshold_shift_V": -0.421, "largest_force_left_eV_per_angstrom": 0.425, "dopants": {"Ce": {"effective_coordination_number": 5.33, "oxygen_bond_angstrom": 2.248, "share_of_its_oxygens_on_Si": 0.5, "share_of_its_oxygens_on_Hf": 0.38}, "Pm": {"effective_coordination_number": 5.11, "oxygen_bond_angstrom": 2.333, "share_of_its_oxygens_on_Si": 0.39, "share_of_its_oxygens_on_Hf": 0.57}}, "Si_O_Si_bridges": 41, "oxygens_on_one_Si": 14, "O_O_bonds": 0}, "structure_from_the_learned_potentials": {"cell_angstrom": [10.5, 10.5, 30.0], "elements": "O O Si O O Si O Si Si O O O Si O O O O O O O O O O Si O O O O O Si Si O Si Si O O O O Si O O O O Si Si O Si Si Si O O Si Si O Si O O O Si O O O Si O Si O O Si O O O Si O O Hf O O O Hf O Hf O O O O O O Hf O O Hf O O O O O Hf O Hf O Hf O Hf O Hf Hf O Hf Hf Hf O Hf O O Hf O O Hf O Hf O Hf O O O O O O O O Hf Hf O Hf O O O O Hf O Hf O O O Ce O O Pm O O O Pm Pm O O O O O Pm Pm Pm O O O Ce", "tags": "101110010000011110111100011001100101111000100010100000101101001000011010121221211211122112111121122211222212222121212122112212211112111222211212111111111111111111111", "positions_angstrom": [[6.6, 7.026, 11.464], [4.267, 9.809, 9.067], [1.035, 1.001, 11.596], [8.244, 7.613, 15.49], [10.166, 0.131, 11.663], [1.011, 0.326, 7.02], [6.202, 9.382, 7.146], [8.579, 0.18, 12.1], [4.406, 6.244, 7.488], [1.91, 1.123, 5.918], [3.037, 5.492, 7.879], [6.726, 3.792, 5.459], [10.164, 8.204, 6.907], [1.075, 6.564, 10.326], [0.57, 2.424, 11.017], [1.653, 1.206, 13.1], [8.58, 3.979, 11.618], [7.624, 4.59, 7.877], [2.554, 8.5, 10.322], [0.225, 6.809, 15.401], [2.603, 3.12, 14.716], [2.267, 0.491, 10.688], [8.337, 10.475, 8.137], [10.288, 6.881, 9.448], [7.386, 8.302, 9.186], [1.942, 4.073, 9.651], [7.912, 9.329, 11.537], [5.408, 3.419, 7.74], [9.9, 5.67, 8.442], [1.978, 7.42, 11.397], [9.198, 6.262, 15.199], [10.489, 1.35, 7.725], [3.357, 1.663, 6.445], [1.501, 3.752, 11.162], [8.288, 2.269, 6.805], [0.569, 4.707, 12.105], [2.844, 3.363, 12.048], [4.292, 1.543, 13.405], [7.708, 7.9, 10.728], [9.252, 4.658, 5.955], [2.946, 2.609, 7.726], [0.332, 9.541, 6.294], [3.164, 6.47, 11.924], [2.288, 4.052, 8.054], [7.985, 3.82, 6.487], [8.599, 2.178, 9.441], [7.882, 2.835, 10.727], [4.647, 9.438, 7.526], [2.724, 9.89, 9.591], [0.233, 6.815, 6.272], [1.908, 10.267, 8.244], [6.268, 4.406, 8.73], [8.918, 1.454, 8.043], [4.84, 5.424, 6.123], [3.632, 9.33, 16.27], [10.433, 8.205, 8.521], [1.187, 8.15, 12.603], [6.526, 3.684, 10.181], [7.622, 9.087, 7.8], [9.12, 7.102, 10.563], [4.16, 0.255, 6.673], [5.475, 5.844, 8.697], [9.622, 4.405, 12.828], [4.175, 7.852, 7.279], [10.364, 5.351, 6.91], [8.543, 8.26, 6.747], [1.026, 4.237, 7.053], [2.88, 2.324, 13.358], [2.384, 9.674, 15.296], [4.233, 2.712, 5.529], [7.648, 1.495, 11.649], [5.255, 3.833, 6.144], [8.102, 3.981, 20.152], [6.785, 0.637, 24.481], [6.974, 2.384, 20.414], [6.788, 4.136, 24.491], [1.534, 0.635, 24.482], [5.702, 0.511, 20.874], [2.83, 9.377, 24.112], [2.865, 4.021, 20.606], [7.12, 5.825, 20.326], [9.555, 2.384, 22.722], [8.148, 0.689, 19.957], [8.406, 6.223, 18.775], [4.808, 5.543, 14.53], [9.227, 7.636, 24.534], [6.833, 5.883, 22.529], [7.066, 8.817, 16.728], [5.598, 2.329, 18.966], [6.83, 9.386, 22.524], [1.666, 5.728, 20.428], [0.414, 0.646, 20.947], [5.759, 7.625, 20.648], [5.783, 5.554, 18.869], [6.834, 2.393, 22.527], [3.086, 2.302, 18.771], [4.313, 4.073, 19.188], [1.582, 5.881, 22.529], [2.832, 2.38, 24.115], [6.786, 7.638, 24.482], [7.051, 9.393, 20.322], [6.748, 2.586, 14.895], [8.082, 9.383, 24.108], [4.302, 9.379, 22.722], [0.168, 0.634, 23.008], [8.082, 2.382, 24.112], [8.36, 7.844, 20.706], [8.082, 5.883, 24.114], [2.831, 5.878, 24.117], [0.167, 7.633, 23.008], [3.975, 7.63, 24.539], [4.338, 0.564, 19.207], [3.98, 4.129, 24.541], [8.553, 2.22, 17.594], [5.416, 7.631, 23.011], [0.682, 7.666, 20.87], [4.304, 5.881, 22.728], [9.58, 0.578, 18.393], [1.534, 7.63, 24.484], [0.171, 4.134, 23.012], [5.655, 4.1, 20.924], [1.68, 9.558, 20.46], [9.227, 0.631, 24.533], [9.554, 9.385, 22.716], [0.455, 2.006, 18.754], [3.975, 0.625, 24.535], [1.584, 2.39, 22.528], [3.324, 6.126, 19.37], [0.392, 4.124, 20.784], [2.922, 0.72, 20.657], [4.622, 7.53, 18.745], [5.421, 4.133, 23.016], [10.292, 0.572, 16.4], [1.654, 2.341, 20.386], [1.078, 3.984, 16.823], [4.307, 2.383, 22.728], [1.58, 9.381, 22.525], [9.23, 4.132, 24.535], [5.416, 0.631, 23.009], [5.852, 9.484, 18.634], [9.728, 7.694, 19.238], [1.538, 4.133, 24.49], [0.4, 9.45, 18.874], [9.555, 5.883, 22.725], [6.01, 0.692, 14.369], [9.744, 3.167, 13.854], [5.932, 7.28, 17.135], [6.127, 5.075, 16.273], [4.056, 4.416, 17.179], [9.068, 5.733, 13.612], [5.133, 9.407, 15.54], [9.72, 4.268, 18.287], [2.452, 5.421, 15.794], [8.437, 9.1, 18.254], [8.524, 0.225, 13.711], [8.666, 5.003, 16.096], [3.417, 7.91, 17.03], [3.671, 0.144, 17.299], [5.102, 5.56, 12.309], [0.384, 9.072, 14.449], [1.972, 1.88, 16.687], [0.553, 6.185, 18.809], [7.329, 0.195, 16.016], [3.423, 9.033, 19.59], [8.802, 2.05, 15.453]]}, "structure_after_r2SCAN": {"cell_angstrom": [10.5, 10.5, 30.0], "elements": "O O Si O O Si O Si Si O O O Si O O O O O O O O O O Si O O O O O Si Si O Si Si O O O O Si O O O O Si Si O Si Si Si O O Si Si O Si O O O Si O O O Si O Si O O Si O O O Si O O Hf O O O Hf O Hf O O O O O O Hf O O Hf O O O O O Hf O Hf O Hf O Hf O Hf Hf O Hf Hf Hf O Hf O O Hf O O Hf O Hf O Hf O O O O O O O O Hf Hf O Hf O O O O Hf O Hf O O O Ce O O Pm O O O Pm Pm O O O O O Pm Pm Pm O O O Ce", "tags": "101110010000011110111100011001100101111000100010100000101101001000011010121221211211122112111121122211222212222121212122112212211112111222211212111111111111111111111", "positions_angstrom": [[6.65, 7.056, 11.461], [4.267, 9.809, 9.067], [1.089, 0.862, 11.672], [9.068, 7.52, 15.284], [10.158, 0.146, 11.893], [1.011, 0.326, 7.02], [6.202, 9.382, 7.146], [8.524, 0.211, 12.126], [4.406, 6.244, 7.488], [1.91, 1.123, 5.918], [3.037, 5.492, 7.879], [6.726, 3.792, 5.459], [10.164, 8.204, 6.907], [1.043, 6.447, 10.314], [0.743, 2.266, 10.975], [1.907, 1.116, 13.082], [8.738, 3.978, 11.483], [7.624, 4.59, 7.877], [2.606, 8.293, 10.115], [0.812, 6.349, 15.125], [3.448, 2.599, 14.549], [2.231, 0.215, 10.75], [8.337, 10.475, 8.137], [10.288, 6.881, 9.448], [7.386, 8.302, 9.186], [2.035, 4.034, 9.653], [7.933, 9.381, 11.471], [5.408, 3.419, 7.74], [9.9, 5.67, 8.442], [2.033, 7.308, 11.282], [9.712, 5.978, 15.032], [10.489, 1.35, 7.725], [3.357, 1.663, 6.445], [1.686, 3.576, 11.138], [8.288, 2.269, 6.805], [0.804, 4.495, 12.14], [3.091, 3.18, 11.929], [4.652, 1.128, 12.843], [7.742, 7.94, 10.723], [9.252, 4.658, 5.955], [2.946, 2.609, 7.726], [0.332, 9.541, 6.294], [3.186, 6.34, 11.829], [2.288, 4.052, 8.054], [7.985, 3.82, 6.487], [8.599, 2.178, 9.441], [7.918, 2.847, 10.715], [4.647, 9.438, 7.526], [2.72, 9.766, 9.555], [0.233, 6.815, 6.272], [1.908, 10.267, 8.244], [6.268, 4.406, 8.73], [8.918, 1.454, 8.043], [4.84, 5.424, 6.123], [4.145, 8.972, 15.751], [10.433, 8.205, 8.521], [1.285, 8.125, 12.446], [6.548, 3.72, 10.198], [7.622, 9.087, 7.8], [9.146, 7.142, 10.568], [4.16, 0.255, 6.673], [5.475, 5.844, 8.697], [9.8, 4.187, 12.718], [4.175, 7.852, 7.279], [10.364, 5.351, 6.91], [8.543, 8.26, 6.747], [1.026, 4.237, 7.053], [3.327, 1.986, 13.073], [2.786, 9.406, 14.983], [4.233, 2.712, 5.529], [7.66, 1.545, 11.64], [5.255, 3.833, 6.144], [8.776, 3.646, 19.712], [7.415, 0.223, 23.856], [7.684, 1.999, 19.708], [7.418, 3.723, 23.866], [2.164, 0.221, 23.857], [6.304, 0.129, 20.246], [3.459, 8.964, 23.488], [3.51, 3.626, 20.031], [7.74, 5.421, 19.75], [10.185, 1.971, 22.097], [8.808, 0.221, 19.729], [9.075, 5.827, 18.282], [5.015, 5.222, 14.12], [9.857, 7.223, 23.909], [7.463, 5.47, 21.905], [7.617, 8.627, 16.344], [6.194, 1.962, 18.361], [7.46, 8.973, 21.899], [2.311, 5.339, 19.83], [0.977, 0.208, 20.231], [6.385, 7.22, 20.061], [6.436, 5.155, 18.223], [7.464, 1.979, 21.903], [3.686, 1.924, 18.15], [4.946, 3.694, 18.632], [2.212, 5.467, 21.905], [3.462, 1.967, 23.491], [7.416, 7.224, 23.858], [7.674, 8.956, 19.778], [7.025, 2.523, 14.962], [8.711, 8.97, 23.483], [4.932, 8.966, 22.097], [0.798, 0.221, 22.383], [8.712, 1.969, 23.487], [9.012, 7.424, 20.19], [8.712, 5.47, 23.49], [3.461, 5.465, 23.492], [0.797, 7.22, 22.384], [4.605, 7.217, 23.915], [4.967, 0.213, 18.624], [4.61, 3.715, 23.917], [9.006, 1.834, 17.666], [6.046, 7.217, 22.387], [1.318, 7.256, 20.258], [4.934, 5.467, 22.104], [10.252, 0.205, 18.272], [2.164, 7.217, 23.86], [0.801, 3.72, 22.387], [6.305, 3.709, 20.298], [2.343, 9.126, 19.841], [9.856, 0.217, 23.908], [10.183, 8.971, 22.092], [1.096, 1.689, 18.188], [4.604, 0.212, 23.91], [2.214, 1.977, 21.904], [4.016, 5.801, 18.957], [1.033, 3.718, 20.151], [3.524, 0.324, 20.064], [5.245, 7.148, 18.161], [6.051, 3.719, 22.391], [10.623, 0.219, 16.036], [2.324, 1.974, 19.781], [1.341, 3.403, 16.114], [4.937, 1.97, 22.104], [2.21, 8.968, 21.901], [9.86, 3.718, 23.911], [6.046, 0.217, 22.385], [6.44, 9.077, 18.091], [10.353, 7.274, 18.692], [2.167, 3.72, 23.865], [1.076, 9.009, 18.237], [10.184, 5.47, 22.101], [6.019, 0.681, 14.493], [9.804, 2.867, 13.637], [6.566, 6.998, 16.543], [6.518, 4.804, 15.742], [4.51, 4.236, 16.728], [9.333, 5.537, 13.492], [5.584, 9.047, 14.927], [10.339, 3.899, 17.864], [2.882, 4.881, 15.328], [9.013, 8.791, 17.896], [8.28, 0.225, 13.712], [9.077, 4.759, 15.902], [3.978, 7.57, 16.525], [4.371, -0.113, 16.636], [5.175, 5.556, 12.0], [0.776, 8.642, 14.464], [2.324, 1.371, 16.206], [1.218, 5.757, 18.2], [7.499, 0.114, 16.023], [4.063, 8.689, 18.968], [9.068, 1.752, 15.373]]}, "notes_on_the_results": {"known_limit": "Where our DFT code holds a lanthanide's 4f shell in the core, it uses pslibrary's PAW files with an added f projector. That projector was set by agreement with VASP, so a repeat in VASP isn't wholly independent. "}, "run_times": ["melt and quench of 2 cells with the learned potential PET-MAD, 64 runs (165 atoms): 2,588 to 6,067 s each on 4 vCPUs (AMD EPYC, Intel Xeon).", "r²SCAN relaxation in our DFT code, 128 runs (165 atoms): 529 to 2,604 s each on 16 vCPUs (AMD EPYC, Intel Xeon).", "HSE06 single point in our DFT code, 4 runs (165 atoms): 817 to 1,322 s each on 16 vCPUs (AMD EPYC, Intel Xeon)."]}